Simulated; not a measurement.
{"formula": "KNaCe2S4", "space_group": "Imma", "property": "electric field gradients and quadrupole couplings", "method": {"name": "r²SCAN+rVV10", "program": "dft", "known_error": "In our tests on 74 crystals, none a known magnet or with a U, 83 quadrupole couplings lay typically 10% from the measured ones, but small ones can be far off, and in four salts with nearly degenerate d orbitals Fe's Mössbauer splittings were mostly 1.6 to 3 times too large."}, "notes": ["The gradients are for atoms at rest. Vzz is the tensor's principal value of largest size. A coupling is the size of eQVzz/h, for the isotope's tabulated quadrupole moment Q (Stone, IAEA, INDC(NDS)-0833, 2021). A site's number counts its element's sites in the structure's order.", "Spin–orbit coupling is left out, which can move the gradients at and beside Ce. In our tests it moved some heavy elements' by next to nothing, and Bi's in Bi₂Se₃ by over half.", "The gradients are those of the magnetic state, whose order, uneven filling of the orbitals or slight distortion can give a site a gradient or an asymmetry that the structure's symmetry forbids. Where it makes a site's atoms differ, the largest is given. An NQR line leaves out the hyperfine field of that order, which would split it.", "The remaining notes are on the crystal's structure and ground state.", "r²SCAN leaves the 4f electron of trivalent Ce at the Fermi level, which can make an insulator a metal. A partly filled 4f shell has several states in r²SCAN, and a calculation can end in one that is up to 0.1 eV per atom above the lowest.", "Beside the open 4f shell of trivalent Ce, Eu or Yb, the gap in r²SCAN+rVV10 usually opens at the 4f levels, and was 4 to 8 times too narrow in our tests on five oxides.", "r²SCAN+rVV10 can choose the wrong magnetic order, or give one to a crystal that really has none."], "caution": "The crystal's structure or ground state is in some doubt; see the notes after the results.", "values": {"sites": {"K": {"Vzz_1e21_V_per_m2": 0.59, "asymmetry": 0.31, "isotope": "39K", "quadrupole_coupling_size_MHz": 0.859, "highest_NQR_line_MHz": 0.436}, "Na": {"Vzz_1e21_V_per_m2": 0.162, "asymmetry": 0.27, "Vzz_axis": "at 67° to its shortest bond (to S)", "isotope": "23Na", "quadrupole_coupling_size_MHz": 0.409, "highest_NQR_line_MHz": 0.207}, "Ce1": {"Vzz_1e21_V_per_m2": null}, "Ce2": {"Vzz_1e21_V_per_m2": null}, "S1": {"Vzz_1e21_V_per_m2": 1.32, "asymmetry": 0.35, "isotope": "33S", "quadrupole_coupling_size_MHz": 2.22, "highest_NQR_line_MHz": 1.13}, "S2": {"Vzz_1e21_V_per_m2": -1.37, "asymmetry": 0.32, "isotope": "33S", "quadrupole_coupling_size_MHz": 2.3, "highest_NQR_line_MHz": 1.17}}}, "structure": {"cell": {"a": 8.348, "b": 8.475, "c": 11.912}, "sites": [["K", "4c", 0.25, 0.25, 0.25], ["Na", "4a", 0, 0, 0], ["Ce", "4b", 0, 0, 0.5], ["Ce", "4d", 0.25, 0.25, 0.75], ["S", "8h", 0, 0.0217, 0.7413], ["S", "8i", 0.2354, 0.25, 0.5102]], "relaxed_in": "r²SCAN+rVV10", "starting_structure": "a calculated one from the Alexandria database"}, "ground_state": {"method": "r²SCAN+rVV10", "program": "dft", "energy_above_hull_meV_per_atom": 19, "magnetic_order": "ferromagnetic", "kind_of_order_is_decided_in_this_method": false}, "notes_on_the_results": {"notes": ["In 10²¹ V/m², Vzz comes out as −4.48 (asymmetry 0.05) at Ce1 and −3.91 (asymmetry 0.10) at Ce2. That isn't given as a value, since the f shell may be partly filled, and this calculation can't be relied on for which of its orbitals are filled.", "The remaining notes are on the crystal's structure and ground state.", "The magnetic order is undecided, since the lowest states are too close to rank with confidence.", "The gap depends on the order: in r²SCAN+rVV10 and on the same k-points, another state, with opposed spins and no net moment, has a gap that is 0.08 eV wider."]}, "run_times": {"this_property": ["r²SCAN+rVV10 single point with electric field gradients (16 atoms, 128 k-points, spin-polarised): 47 s on 16 vCPUs (AMD EPYC)."]}}